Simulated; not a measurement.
{"material": "Pd₅Al₃ with Cu on 8 of 20 Pd sites", "family": "alloyed compounds of solder joints and wire bonds", "design": {"compound": "Pd5Al3", "pad_additive": "Cu", "pad_percent": 40, "solder_additive": "none", "solder_percent": 40}, "formula": "Pd3Cu2Al3", "started_from": "a structure of the plain compound from a list of calculated crystals, which a learned potential may have relaxed", "space_group_of_that_start": "Pbam", "method": "r²SCAN, at 0 K, with the cell and atoms relaxed and without spin–orbit coupling", "check_against_measurements": {"summary": "For plain compounds the change of volume passed its check against diffraction, where differences between two missed by 1.6 percentage points (root mean square, 106 crystals), or 2.1 for those of Fe and Co (19). So did an additive's effect on it in alloys without Fe or Co, missing by 0.8 in 10 series. The heat was compared with calorimetry on 52 crystals, and on 11 additions, whose effects it missed by 3.7 kJ for each mole of atoms, against a bar of 2.5, and the energy above rivals is unchecked.", "properties": {"change of volume": {"bar": "missed, with an error in an additive's effect of 1.01 percentage points in alloys with Fe or Co, the only ones that missed, against a bar of 1 and 1.7 for predicting no change", "least_change_taken_as_resolved": "2.2 percentage points"}, "heat of reaction": {"bar": "missed, with an error in a change of 11 kJ for each mole of atoms, against a bar of 8 and 27 for predicting no change", "least_change_taken_as_resolved": "11.1 kJ/mol of atoms"}}}, "warnings": "The compound is in the lowest of the ordered structures that were tried, which isn't always the one that is known, and it may form only when hot or under pressure. Most measured compounds of Cu, Ni, Fe and Co give out more heat than is calculated, so a positive heat needn't mean that one doesn't form. The rivals are the elements and a list of binary compounds, calculated in the same way, with no solid solutions or ternary compounds. Phonons aren't tested.", "volume_change_on_forming_from_the_solid_elements_percent": -5.63, "heat_of_formation_kJ_per_mole_of_atoms": -61.91, "energy_above_its_rivals_kJ_per_mole_of_atoms": 5.65, "rivals_lowest_mixture_by_shares_of_the_atoms": {"Cu": 0.25, "PdAl": 0.75}, "largest_move_of_an_atom_on_relaxing_angstrom": 0.15, "largest_strain_of_the_cells_shape_percent": 1.7, "passes_the_test_of_stability": false, "test_of_stability": "On relaxing, no atom moves by over 0.6 Å and the cell's shape strains by at most 12%. The crystal also lies at most 5 kJ for each mole of atoms above its rivals, or, if the compound without additives already lies above its own rivals, at most 5 kJ more than that.", "volume_cubic_angstrom_per_atom": 13.611, "density_g_per_cm3": 8.041, "structure_before_relaxing": {"cell_angstrom": [[5.2969, 0.0, 0.0], [0.0, 10.3454, 0.0], [0.0, 0.0, 3.9807]], "symbols": ["Al", "Al", "Al", "Al", "Al", "Al", "Pd", "Pd", "Pd", "Pd", "Pd", "Pd", "Cu", "Cu", "Cu", "Cu"], "fractional_positions": [[0.0, 0.0, 0.0], [0.5, 0.5, 0.0], [0.16252, 0.35785, 0.5], [0.83748, 0.64215, 0.5], [0.66252, 0.14215, 0.5], [0.33748, 0.85785, 0.5], [0.18613, 0.10633, 0.5], [0.81387, 0.89367, 0.5], [0.68613, 0.39367, 0.5], [0.31387, 0.60633, 0.5], [0.0, 0.5, 0.0], [0.5, 0.0, 0.0], [0.90132, 0.23264, 0.0], [0.09868, 0.76736, 0.0], [0.40132, 0.26736, 0.0], [0.59868, 0.73264, 0.0]]}, "structure_after_relaxing": {"cell_angstrom": [[5.2055, 0.0, 0.0], [-0.0, 10.3393, 0.0], [0.0, 0.0, 4.0464]], "symbols": ["Al", "Al", "Al", "Al", "Al", "Al", "Pd", "Pd", "Pd", "Pd", "Pd", "Pd", "Cu", "Cu", "Cu", "Cu"], "fractional_positions": [[0.0, 0.0, 0.0], [0.5, 0.5, 0.0], [0.17269, 0.36381, 0.5], [0.82731, 0.63619, 0.5], [0.67269, 0.13619, 0.5], [0.32731, 0.86381, 0.5], [0.17501, 0.11576, 0.5], [0.82499, 0.88424, 0.5], [0.67501, 0.38424, 0.5], [0.32499, 0.61576, 0.5], [0.0, 0.5, 0.0], [0.5, -0.0, 0.0], [0.91801, 0.24469, -0.0], [0.08199, 0.75531, -0.0], [0.41801, 0.25531, 0.0], [0.58199, 0.74469, -0.0]]}, "additives_sites": "One ordered arrangement, the lowest that the learned potential PET-MAD found on relaxing candidates. It also gave the starting volume.", "unused_percentage": "Where the design's additive is \"none\", nothing is added, and the percentage beside it has no effect.", "run_times": ["search of arrangements with the learned potential PET-MAD (32 atoms): 199 s on 16 vCPUs (AMD EPYC).", "r²SCAN relaxation of the cell, 2 runs (16 atoms): 45 to 169 s each on 16 vCPUs (AMD EPYC).", "r²SCAN bands in the DFT code (16 atoms): 31 s on 16 vCPUs (AMD EPYC)."]}